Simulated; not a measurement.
{"formula": "RbK2ZnF6", "space_group": "P2_1/c", "property": "band gap", "method": {"name": "HSE06, without phonons or spin–orbit coupling", "program": "dft", "known_error": "We have no test on such magnets, and in our tests on 44 magnetic insulators of 3d metals HSE06 missed the measured gap by 0.7 eV on average."}, "notes": ["The least direct gap is taken within one spin.", "HSE06's band edges were sought on its k-mesh, at points where the ground state's bands lie at or near their edges, and where its own levels pointed to a narrower gap. So a place that symmetry doesn't fix is usually taken from those bands, and is only rough.", "Coordinates of k are in the reciprocal axes of the conventional cell.", "The remaining notes are on the crystal's structure and ground state.", "Without a U, r²SCAN can turn an insulating oxide or halide with moments into a metal.", "r²SCAN can give a metal moments that are too large, or that the real one lacks, and can choose the wrong order."], "caution": "The crystal's structure or ground state is in some doubt; see the notes after the results.", "structure": {"cell": {"a": 6.122, "b": 6.518, "c": 10.412, "beta": 124.34}, "sites": [["Rb", "2a", 0, 0, 0], ["K", "4e", 0.2192, 0.053, 0.7419], ["Zn", "2d", 0.5, 0, 0.5], ["F", "4e", 0.2077, 0.165, 0.4635], ["F", "4e", 0.2574, 0.7461, 0.9157], ["F", "4e", 0.4116, 0.0663, 0.2998]], "relaxed_in": "r²SCAN", "starting_structure": "a calculated one from the Alexandria database"}, "values": {"band_gap_eV": 1.08, "gap_type": "indirect", "valence_top_at": "zone-boundary point k = (0.5, 0, 0)", "conduction_bottom_at": "zone-boundary point k = (0.5, 0.5, −0.5)", "least_direct_gap_eV": 1.17, "least_direct_gap_at": "near k = (0.31, 0.19, −0.3)", "sizes_of_the_largest_moments_within_atomic_spheres_μB": {"Zn": 0.32, "F": 0.2}}, "ground_state": {"method": "r²SCAN", "program": "dft", "energy_above_hull_meV_per_atom": 28, "band_gap_eV": 0.0, "magnetic_order": "ferromagnetic", "kind_of_order_is_decided_in_this_method": false}, "notes_on_the_results": {"notes": ["Both edges belong to the minority spin.", "The structure was relaxed as a metal's, since r²SCAN leaves it no gap.", "The remaining notes are on the crystal's structure and ground state.", "The magnetic order is undecided, since the lowest states are too close to rank with confidence."]}, "run_times": {"this_property": ["HSE06 single point with band energies, 3 runs (20 atoms, 54 k-points, spin-polarised): from 47 s (bands at 15 k-points) to 2.0 min (bands at 9 k-points) on 16 vCPUs, summing to 3.6 min."]}}